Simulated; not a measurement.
{"formula": "RbNpS3", "space_group": "Pm-3m", "property": "Mössbauer parameters", "of": {"nucleus": "237Np"}, "method": {"name": "r²SCAN+rVV10", "program": "dft", "known_error": "In our tests its isomer shifts missed 6 measured ones by 6 mm/s on average, of a range of 92."}, "notes": ["The parameters are for atoms at rest. They are calculated with harder PAW data than usual. Velocities are for the γ ray of 59.54 keV.", "The isomer shift is against NpAl₂, from the density at the nucleus by a straight line that is fitted to the measured shifts of 6 sites. So few sites, of which only one is in a metal, make the known error itself unsure. The one of Np(VI) was missed by 16 mm/s when it was left out of the fit.", "The remaining notes are on the crystal's structure and ground state.", "A partly filled 5f shell has several states in r²SCAN, and a calculation can end in one that is up to 0.1 eV per atom above the lowest, with another gap and another ranking of the magnetic orders.", "The ground state's moments on neptunium are the spins alone, without the orbital moments that spin–orbit coupling brings. The real moments on neptunium, and their order, may be quite different, or they may vanish.", "r²SCAN puts the filled 5f levels of neptunium too high and the empty ones too low, which can close a gap, and then makes its magnetic order unreliable.", "r²SCAN+rVV10 can give a metal moments that are too large, or that the real one lacks, and can choose the wrong order."], "structure": {"cell": {"a": 5.187}, "sites": [["Rb", "1a", 0, 0, 0], ["Np", "1b", 0.5, 0.5, 0.5], ["S", "3c", 0, 0.5, 0.5]], "relaxed_in": "r²SCAN+rVV10", "starting_structure": "a calculated one from the Alexandria database"}, "values": {"sites": {"Np": {"isomer_shift_mm_per_s": -17, "quadrupole_coupling_mm_per_s": 0}}}, "ground_state": {"method": "r²SCAN+rVV10", "program": "dft", "energy_above_hull_meV_per_atom": null, "magnetic_order": "ferromagnetic", "kind_of_order_is_decided_in_this_method": null}, "notes_on_the_results": {"notes": ["No hyperfine field is given, since at Np it usually comes mostly from the 5f electrons' orbital moment, which needs spin–orbit coupling.", "The remaining notes are on the crystal's structure and ground state.", "The f electrons can settle in several states here, and a plain start needn't reach the lowest. So after a first relaxation and search of the magnetic orders, the DFT code searched for it, on coarse settings and with no symmetry imposed. The r²SCAN+rVV10 structure and order were then found again, starting from that search's orbitals. A lower state may still exist, as in a larger cell. The crystal isn't compared with competing phases, since their orbitals weren't searched in that way. The ground state wasn't run with spin–orbit coupling."]}, "run_times": {"this_property": ["r²SCAN+rVV10 single point with electric field gradients, 2 runs (5 atoms, spin-polarised, 800 eV cutoff): 10 min (1,372 k-points) and 18 min (2,916 k-points) on 16 vCPUs (Intel Xeon)."]}}